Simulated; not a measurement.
{"formula": "ZnRhF5", "space_group": "C2/c", "property": "band gap", "method": {"name": "HSE06, without phonons or spin–orbit coupling, but for the values that name the coupling", "program": "dft", "known_error": "In our tests on 13 compounds of Ru, Rh or Os without moments, to which it gave under 2.3 eV, HSE06's gap was always wider than the measured one, by 0.35 eV on average."}, "notes": ["If this gap lies between the filled and the empty d levels of Rh, excitations within that shell can absorb light far below it.", "Coordinates of k are in the reciprocal axes of the conventional cell."], "caution": "The crystal's structure or ground state is in some doubt; see the notes after the results.", "structure": {"cell": {"a": 8.333, "b": 6.293, "c": 7.351, "beta": 114.21}, "sites": [["Zn", "4e", 0, 0.4811, 0.25], ["Rh", "4a", 0, 0, 0], ["F", "4e", 0, 0.1179, 0.25], ["F", "8f", -0.035, 0.3059, 0.5337], ["F", "8f", 0.2482, 0.5662, 0.8546]], "relaxed_in": "r²SCAN", "starting_structure": "a calculated one from the Alexandria database"}, "values": {"band_gap_eV": 3.23, "gap_type": "direct", "valence_top_at": "zone-boundary point k = (1, 0, 0)", "conduction_bottom_at": "zone-boundary point k = (1, 0, 0)", "least_direct_gap_eV": 3.23, "band_gap_with_spin_orbit_eV": 3.22}, "ground_state": {"method": "r²SCAN", "program": "dft", "energy_above_hull_meV_per_atom": 71, "band_gap_eV": 1.37, "magnetic_order": "none"}, "notes_on_the_results": {"notes": ["The gap with spin–orbit coupling is HSE06's, less the 0.01 eV that the coupling takes from the gap in r²SCAN on this structure.", "The remaining notes are on the crystal's structure and ground state.", "The crystal's relaxation moved far from the starting structure."]}, "run_times": {"this_property": ["HSE06 single point with band energies (14 atoms, 98 k-points, bands at 4 k-points): 23 s on 16 vCPUs (AMD EPYC).", "r²SCAN+SOC single point with band energies (14 atoms, 63 k-points, with a search for the band edges over many further k-points): 12 s on 16 vCPUs (AMD EPYC).", "Together these used 9.3 vCPU-minutes.", "Of these, the runs added for a study of the band edges with spin–orbit coupling (methods run: r²SCAN+SOC) used 3.2 vCPU-minutes.", "A calculation may also rest on runs that weren't added for it."]}}